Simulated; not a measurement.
{"formula": "MgZnV2O6", "space_group": "Cm", "property": "electric field gradients and quadrupole couplings", "method": {"name": "r²SCAN+U (U = 1 eV on V)", "program": "dft", "known_error": "In our tests on 74 crystals, none a known magnet or with a U, 83 quadrupole couplings lay typically 10% from the measured ones, but small ones can be far off, and in four salts with nearly degenerate d orbitals Fe's Mössbauer splittings were mostly 1.6 to 3 times too large."}, "notes": ["The gradients are for atoms at rest. Vzz is the tensor's principal value of largest size. A coupling is the size of eQVzz/h, for the isotope's tabulated quadrupole moment Q (Stone, IAEA, INDC(NDS)-0833, 2021). A site's number counts its element's sites in the structure's order.", "The gradients are those of the magnetic state, whose order, uneven filling of the orbitals or slight distortion can give a site a gradient or an asymmetry that the structure's symmetry forbids. Where it makes a site's atoms differ, the largest is given. An NQR line leaves out the hyperfine field of that order, which would split it.", "The remaining notes are on the crystal's structure and ground state.", "r²SCAN+U can choose the wrong magnetic order, or give one to a crystal that really has none.", "A U can give moments to a compound with one d electron that really has none, as it does the metal SrVO₃, and VO₂, whose ions really pair."], "caution": "Some of these results are doubtful; see the notes after them.", "structure": {"cell": {"a": 10.297, "b": 3.754, "c": 6.924, "beta": 101.51}, "sites": [["Mg", "2a", 0, 0, 0], ["Zn", "2a", 0.2764, 0, 0.7644], ["V", "2a", 0.347, 0, 0.2257], ["V", "2a", 0.9417, 0, 0.5611], ["O", "2a", 0.0836, 0, 0.7353], ["O", "2a", 0.1847, 0, 0.1549], ["O", "2a", 0.4026, 0, 0.5068], ["O", "2a", 0.4297, 0, 0.0056], ["O", "2a", 0.8165, 0, 0.7155], ["O", "2a", 0.9097, 0, 0.2721]], "relaxed_in": "r²SCAN+U (U = 1 eV on V)", "starting_structure": "a calculated one from the Materials Project"}, "values": {"sites": {"Mg": {"Vzz_1e21_V_per_m2": -1.81, "asymmetry": 0.82, "isotope": "25Mg", "quadrupole_coupling_size_MHz": 8.73, "highest_NQR_line_MHz": 2.38}, "Zn": {"Vzz_1e21_V_per_m2": 9.51, "asymmetry": 0.54, "isotope": "67Zn", "quadrupole_coupling_size_MHz": 28.1, "highest_NQR_line_MHz": 8.01}, "V1": {"Vzz_1e21_V_per_m2": 7.86, "asymmetry": 0.87, "Vzz_axis": "towards a neighbouring O", "isotope": "51V", "quadrupole_coupling_size_MHz": 9.88, "highest_NQR_line_MHz": 1.94}, "V2": {"Vzz_1e21_V_per_m2": 8.76, "asymmetry": 0.06, "Vzz_axis": "at 20° to its shortest bond (to O)", "isotope": "51V", "quadrupole_coupling_size_MHz": 11.0, "highest_NQR_line_MHz": 2.36}, "O1": {"Vzz_1e21_V_per_m2": 2.61, "asymmetry": 0.33, "isotope": "17O", "quadrupole_coupling_size_MHz": 1.62, "highest_NQR_line_MHz": 0.475}, "O2": {"Vzz_1e21_V_per_m2": -1.14, "asymmetry": 0.01, "isotope": "17O", "quadrupole_coupling_size_MHz": 0.706, "highest_NQR_line_MHz": 0.212}, "O3": {"Vzz_1e21_V_per_m2": -3.23, "asymmetry": 0.65, "isotope": "17O", "quadrupole_coupling_size_MHz": 2.0, "highest_NQR_line_MHz": 0.562}, "O4": {"Vzz_1e21_V_per_m2": -3.95, "asymmetry": 0.18, "isotope": "17O", "quadrupole_coupling_size_MHz": 2.45, "highest_NQR_line_MHz": 0.729}, "O5": {"Vzz_1e21_V_per_m2": -3.0, "asymmetry": 0.35, "isotope": "17O", "quadrupole_coupling_size_MHz": 1.86, "highest_NQR_line_MHz": 0.545}, "O6": {"Vzz_1e21_V_per_m2": -2.47, "asymmetry": 0.77, "isotope": "17O", "quadrupole_coupling_size_MHz": 1.53, "highest_NQR_line_MHz": 0.421}}}, "ground_state": {"method": "r²SCAN+U", "program": "dft", "energy_above_hull_meV_per_atom": 59, "magnetic_order": "ferromagnetic", "kind_of_order_is_decided_in_this_method": false}, "notes_on_the_results": {"notes": ["By Löwdin's projections, V1's d orbitals hold 3.28 electrons, and dxy + dx²−y² − (dxz + dyz)/2 − dz² is +0.43, with z along the axis of Vzz; V2's d orbitals hold 3.24 electrons, and dxy + dx²−y² − (dxz + dyz)/2 − dz² is +0.42, with z along the axis of Vzz. These counts move charge from anions to cations, so they compare only between sites with like neighbours, and to about 0.03 electron. A positive imbalance makes Vzz more positive, but uneven p orbitals, which aren't counted, often outweigh it.", "Where the asymmetry is near 1, Vzz's sign and axis say little.", "The remaining notes are on the crystal's structure and ground state.", "Learned potentials relaxed some other structures of this formula and put them higher, and DFT didn't calculate them, so one may still be lower.", "The magnetic order is undecided, since the lowest states are too close to rank with confidence.", "The electrons with a U may settle in several states, and this is the lowest that a search found in this cell."]}, "run_times": {"this_property": ["r²SCAN+U single point with electric field gradients (10 atoms, 300 k-points, spin-polarised): 20 s on 16 vCPUs (AMD EPYC).", "r²SCAN+U single point (10 atoms, 300 k-points, spin-polarised): 31 s on 16 vCPUs (AMD EPYC).", "Together these used 14 vCPU-minutes."]}}